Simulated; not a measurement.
{"formula": "ThNCl", "space_group": "P4/nmm", "property": "refractive index and optical absorption", "method": {"name": "r²SCAN by independent particles, moved to HSE06's gap, without excitons, local fields, phonons or spin–orbit coupling", "program": "dft", "known_error": "In our tests on 54 crystals with direct gaps over 1.2 eV, it missed the refractive index measured below the gap by 3% on average, while Abbe numbers were about a quarter too high, and absorption near the edge was often only half the measured."}, "notes": ["The onsets share the error of HSE06's gap. In our tests on 150 semiconductors to which it gave 1 to 4 eV, HSE06 missed the measured gap by 0.3 eV on average, and was up to about 1 eV too narrow in ionic ones.", "The remaining notes are on the crystal's structure and ground state.", "The gap in r²SCAN is typically 20 to 30% too narrow, by our tests."], "caution": "Some of these results are doubtful; see the notes after them.", "values": {"refractive_index_at_long_wavelengths": 2.29, "electronic_permittivity": 5.25, "refractive_index_at_589_nm": 2.36, "refractive_index_at_589_nm_by_polarisation": {"across c": 2.38, "along c": 2.31}, "birefringence_at_long_wavelengths": 0.063, "birefringence_at_589_nm": 0.069, "abbe_number": 27, "onset_of_direct_absorption_at_1_per_μm_eV": 4.63, "onset_above_band_gap_eV": 1.01, "onset_of_direct_absorption_at_10_per_μm_eV": 4.98, "direct_absorption_at_589_nm_per_μm": 0, "efficiency_of_an_ideal_solar_cell_0.5_μm_thick_by_direct_absorption_percent": 0.0}, "structure": {"origin_choice": 2, "cell": {"a": 4.089, "c": 7.01}, "sites": [["Th", "2c", 0.25, 0.25, 0.1646], ["N", "2a", 0.75, 0.25, 0], ["Cl", "2c", 0.25, 0.25, 0.6227]], "relaxed_in": "r²SCAN", "starting_structure": "a calculated one from the Materials Project"}, "ground_state": {"method": "r²SCAN", "program": "dft", "energy_above_hull_meV_per_atom": 0, "magnetic_order": "none"}, "notes_on_the_results": {"notes": ["Every transition is moved up by 0.83 eV, which makes the least direct gap 4.00 eV, as in HSE06. The band gap in HSE06 is 3.62 eV, and without phonons nothing is absorbed between the two.", "The transition across r²SCAN's least direct gap, at Γ, is forbidden or nearly so: its Kane energy 2|p|²/m is under 0.01 eV. The first transition at that point whose mean Kane energy is 1 eV or more lies 1.07 eV higher.", "Direct absorption that is under 1 per μm, but can still matter in a thick piece, begins at the least direct gap of 4.00 eV.", "Some polarisation reaches 1 per μm at 4.42 eV, and at 4.89 eV all of them do, a spread of 0.47 eV. By axis, it is first reached at 4.89 eV across c and 4.42 eV along c.", "Up to 11 eV, the mean ε₂, smoothed, has peaks of 5.2 at 5.5 eV, 9.4 at 6.8 eV and 7.6 at 8.2 eV.", "Spin–orbit coupling, which is left out, narrows the least direct gap by 0.08 eV, and may move the onsets by as much."]}, "run_times": {"this_property": ["HSE06 single point with band energies (6 atoms, 72 k-points, bands at 1 k-point): 12 s on 16 vCPUs (AMD EPYC).", "r²SCAN single point with independent-particle optics, 2 runs (6 atoms, 128 k-points): 6 s (1 k-point for the optics, 36 empty bands) and 50 s (48 empty bands) on 4 vCPUs (AMD EPYC).", "Together these used 6.9 vCPU-minutes."]}}